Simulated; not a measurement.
{"formula": "Cs2B12H12", "space_group": "Fm-3", "property": "electric field gradients and quadrupole couplings", "method": {"name": "r²SCAN", "program": "dft", "known_error": "In our tests on 74 crystals, 83 quadrupole couplings of various elements lay typically 10% from the measured ones, and within 25% four times in five, though small ones can be far off."}, "notes": ["The gradients are for atoms at rest. Vzz is the tensor's principal value of largest size. A coupling is the size of eQVzz/h, for the isotope's tabulated quadrupole moment Q (Stone, IAEA, INDC(NDS)-0833, 2021).", "Our tests had no ²H.", "The remaining notes are on the crystal's structure and ground state.", "The gap in r²SCAN is typically 20 to 30% too narrow, by our tests."], "values": {"sites": {"Cs": {"Vzz_1e21_V_per_m2": 0.0}, "B": {"Vzz_1e21_V_per_m2": -0.7, "asymmetry": 0.04, "Vzz_axis": "towards a neighbouring H", "isotope": "11B", "quadrupole_coupling_size_MHz": 0.686, "highest_NQR_line_MHz": 0.343}, "H": {"Vzz_1e21_V_per_m2": 1.97, "asymmetry": 0.04, "isotope": "2H", "quadrupole_coupling_size_MHz": 0.136, "highest_NQR_line_MHz": 0.104}}}, "structure": {"cell": {"a": 11.272}, "sites": [["Cs", "8c", 0.25, 0.25, 0.25], ["B", "48h", 0, 0.0787, 0.1275], ["H", "48h", 0, 0.1338, 0.2184]], "relaxed_in": "r²SCAN", "starting_structure": "a measured one from the Crystallography Open Database"}, "ground_state": {"method": "r²SCAN", "program": "dft", "energy_above_hull_meV_per_atom": 0, "magnetic_order": "none"}, "notes_on_the_results": {"notes": ["Among the atoms of B, Vzz lies along 6 different directions.", "By Löwdin's projections, B's p orbital along the axis of Vzz holds 0.94 electrons, and the two across it 0.75 each on average. These counts move charge from anions to cations, so they compare only between sites with like neighbours, and to about 0.03 electron. In our tests an imbalance of under 0.2 electron followed the gradient poorly."]}, "run_times": {"this_property": ["r²SCAN single point with electric field gradients (26 atoms, 5×5×5 k-mesh): 6 s on 4 vCPUs (AMD EPYC).", "r²SCAN single point (26 atoms, 5×5×5 k-mesh): 11 s on 4 vCPUs (Intel Xeon).", "Together these used 68 vCPU-seconds."]}}